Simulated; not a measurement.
{"formula": "Zr3Sn", "space_group": "Pm-3n", "property": "orbital make-up of the electronic states", "method": {"name": "r²SCAN, with Löwdin's projections of the states", "program": "our DFT code", "known_error": "In our tests on 61 crystals, our DFT code and VASP agreed within 0.05 eV on a centre and 1 point on a share nine times in ten, but another choice of orbitals often changes a share by 10 to 60% of itself, and typically moves a centre by 0.1 eV, or by 0.3 for an early metal's d and 0.7 for a metal's p."}, "notes": ["Our DFT code projects the states on free atoms' orbitals, made orthogonal by Löwdin's method, and our own script averages over energy, so counts and shares are approximate.", "A shell's centre is the mean energy of the middle 80% of its filled states, over all its element's atoms, and its marks are the means around their 10% and 90% points. Its count includes its share of the bonds, so a formally empty shell has one too.", "Energies are from the Fermi level, and states are counted down to −17 eV. A shell may have gaps between its marks, so its centre is a mean and needn't be a level. Weight in a distant band can pull a mark far out, and the centre too.", "Densities of states are of both spins, and are converged to about 5%, except beside narrow peaks and in dips. Those at the Fermi level are averaged over about 0.1 eV, so beside a steep edge they take in its tail.", "The rest of the states lies in shells that aren't named, such as most elements' outer s, or in no orbital, as between the atoms. Most metals' empty p shells aren't projected on, so their neighbours' counts and shares take in part of that weight.", "These states are calculated without spin–orbit coupling, which would split Sn 5p."], "caution": "The crystal's structure or ground state is in some doubt; see the notes after the results.", "structure": {"cell": {"a": 5.637}, "sites": [["Zr", "6c", 0.25, 0, 0.5], ["Sn", "2a", 0, 0, 0]], "relaxed_in": "r²SCAN", "starting_structure": "a calculated one from the Materials Project"}, "values": {"filled_shells": {"Zr 4d": {"electrons_per_atom": 3.1, "centre_eV": -1.51, "lower_mark_eV": -3.8, "upper_mark_eV": -0.3}, "Sn 5s": {"electrons_per_atom": 1.3, "centre_eV": -8.11, "lower_mark_eV": -8.6, "upper_mark_eV": -6.4}, "Sn 5p": {"electrons_per_atom": 3.1, "centre_eV": -2.94, "lower_mark_eV": -4.3, "upper_mark_eV": -1.3}}, "states_at_the_fermi_level_per_eV_per_atom": 1.0, "mean_states_per_eV_per_atom_in_ranges_from_the_fermi_level": {"−1.5 to 0 eV": 1.05, "−0.3 to 0 eV": 0.95, "0 to 0.3 eV": 1.4, "0 to 1.5 eV": 0.83}, "shares_at_the_fermi_level_percent": {"Zr 4d": 83, "Sn 5p": 7, "Sn 5s": 1, "the rest": 9}, "states_at_the_fermi_level_per_eV_per_atom_of_its_element": {"Zr 4d": 1.11, "Sn 5s": 0.028, "Sn 5p": 0.28}}, "ground_state": {"method": "r²SCAN", "program": "our DFT code", "energy_above_hull_meV_per_atom": 24, "magnetic_order": "ferromagnetic"}, "notes_on_the_results": {"notes": ["Within 1.5 eV of the Fermi level the density of states, per eV and atom and averaged over about 0.1 eV, is highest (1.59) at +0.25 eV. It stays above half of that from −1.68 to +0.68 eV. Within 1.5 eV of the Fermi level it is lowest (0.32) at +1.00 eV.", "The remaining notes are on the crystal's structure and ground state.", "DFT often gives a metal weak moments that the real one lacks, so this one's may not be real."]}, "run_times": {"this_property": ["Our DFT code, r²SCAN single point with density of states (8 atoms, 7×7×7 k-mesh, 12×12×12 k-mesh for the density of states, spin-polarised): 31 s on 16 vCPUs (Intel Xeon)."]}}